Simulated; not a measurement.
{"formula": "AgGeIrO6", "space_group": "C2/c", "property": "dielectric response", "method": {"name": "PBEsol+U (U = 5 eV on Ag and 2.5 eV on Ir) perturbation theory, at 0 K", "program": "dft", "known_error": "In our tests of PBEsol on magnetic insulators, nearly all with a U, the electronic permittivity was typically 17% above the measured one (17 crystals, whose mean errors ran from 5 to 40%), and the static one typically 15% off, mostly too high, and at worst by about 43% (19, many measured at room temperature), but no tested crystal had a moment on a 4d or 5d metal."}, "notes": ["HSE06, or a U, can also open a gap in a crystal that is really a metal, and an insulator's response then doesn't apply to it.", "The remaining notes are on the crystal's structure and ground state.", "Without a U, r²SCAN can turn an insulating oxide or halide with moments into a metal.", "The magnetic orders were compared without spin–orbit coupling, which is strong on Ir, and can change which is lowest.", "r²SCAN can give a metal moments that are too large, or that the real one lacks, and can choose the wrong order."], "caution": "Some of these results are doubtful; see the notes after them.", "values": {"static_permittivity": null, "electronic_permittivity": null, "ionic_permittivity": null, "refractive_index": null, "principal_refractive_indices": null, "birefringence": null, "reflectance_below_the_gap": null, "electronic_polarisability_Å3_per_formula_unit": null, "static_permittivity_tensor": null, "electronic_permittivity_tensor": null, "born_charges_e": null, "infrared_active_frequencies_cm-1": null, "permittivity_that_each_adds": null, "other_optical_frequencies_cm-1": null, "highest_polar_longitudinal_frequency_cm-1": null}, "structure": {"cell": {"a": 5.021, "b": 8.823, "c": 9.35, "beta": 92.13}, "sites": [["Ag", "4a", 0, 0, 0], ["Ge", "4e", 0, 0.3173, 0.25], ["Ir", "4e", 0, 0.6509, 0.25], ["O", "8f", 0.1387, 0.4832, 0.3615], ["O", "8f", 0.1899, 0.1709, 0.3639], ["O", "8f", 0.1967, 0.2014, 0.8591]], "relaxed_in": "r²SCAN", "starting_structure": "a calculated one from the Alexandria database"}, "ground_state": {"method": "r²SCAN", "program": "dft", "energy_above_hull_meV_per_atom": 90, "magnetic_order": "antiferromagnetic"}, "notes_on_the_results": {"notes": ["No permittivity is given. In r²SCAN the gap is under 0.3 eV, so the crystal was relaxed again in PBEsol+U, with a U of 5 eV on Ag and 2.5 eV on Ir. These results are for that crystal, and the structure that is given is the one from which it began. The new cell is 3.3% larger. In PBEsol+U the crystal has no gap, so it screens a steady field completely.", "The crystal has no gap in r²SCAN, and a separate run found one of 0.96 eV in HSE06. That gap is without spin–orbit coupling, which could narrow or close it.", "The remaining notes are on the crystal's structure and ground state.", "The crystal's relaxation began in space group P-31c with 18 atoms in the primitive cell, and didn't keep that symmetry."]}, "run_times": {"this_property": ["PBEsol+U single point, 6 runs (36 atoms, 24 k-points, spin-polarised): 27 to 64 s each on 4 vCPUs (Intel Xeon), summing to 4.6 min.", "PBEsol+U single point (36 atoms, 224 k-points, spin-polarised): 93 s on 16 vCPUs (Intel Xeon).", "PBEsol+U search for the lowest filling of the orbitals (36 atoms, 12 k-points, spin-polarised, light settings): 24 s on 4 vCPUs (Intel Xeon).", "PBEsol+U relaxation, 2 runs (36 atoms, 90 k-points, spin-polarised, 11 steps): 42 s to 3.0 min each on 16 vCPUs.", "PBEsol+U single point with band energies (36 atoms, 224 k-points, bands at 189 k-points, spin-polarised): 2.6 min on 16 vCPUs (Intel Xeon).", "Together these used 2.4 vCPU-hours."]}}